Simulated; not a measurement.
{"formula": "Li2Ac3OsO9", "space_group": "P-3m1", "property": "orbital make-up of the electronic states", "method": {"name": "r²SCAN, with Löwdin's projections of the states", "program": "our DFT code", "known_error": "In our tests on 61 crystals, our DFT code and VASP agreed within 0.05 eV on a centre and 1 point on a share nine times in ten, but another choice of orbitals often changes a share by 10 to 60% of itself, and typically moves a centre by 0.1 eV, or by 0.3 for an early metal's d and 0.7 for a metal's p."}, "notes": ["Our DFT code projects the states on free atoms' orbitals, made orthogonal by Löwdin's method, and our own script averages over energy, so counts and shares are approximate.", "A shell's centre is the mean energy of the middle 80% of its filled states, over all its element's atoms, and its marks are the means around their 10% and 90% points. Its count includes its share of the bonds, so a formally empty shell has one too.", "What a shell has below the lowest energy that is counted, as in the 2s bands of N, O and F, is left out, so its count can be short.", "Energies are from the Fermi level, and states are counted down to −12 eV. A shell may have gaps between its marks, so its centre is a mean and needn't be a level. Weight in a distant band can pull a mark far out, and the centre too.", "Densities of states are of both spins, and are converged to about 5%, except beside narrow peaks and in dips. Those at the Fermi level are averaged over about 0.1 eV, so beside a steep edge they take in its tail.", "The rest of the states lies in shells that aren't named, such as most elements' outer s, or in no orbital, as between the atoms. Most metals' empty p shells aren't projected on, so their neighbours' counts and shares take in part of that weight.", "The d shell of Ac is wide enough to take in part of the neighbours' states, so its weight in the filled states and at the Fermi level can be too high.", "The f shell of Ac is empty in the free atom, so its count is mixed in from other states, and its weight in the filled states and at the Fermi level depends much on the projection.", "These states are calculated without spin–orbit coupling, which would split Os 5d.", "The remaining notes are on the crystal's structure and ground state.", "Without a U, r²SCAN can turn an insulating oxide or halide with moments into a metal.", "The magnetic orders were compared without spin–orbit coupling, which is strong on Os, and can change which is lowest.", "r²SCAN can give a metal moments that are too large, or that the real one lacks, and can choose the wrong order."], "caution": "The crystal's structure or ground state is in some doubt; see the notes after the results.", "structure": {"cell": {"a": 5.61, "c": 6.922}, "sites": [["Li", "2d", "1/3", "2/3", 0.166], ["Ac", "1a", 0, 0, 0], ["Ac", "2d", "1/3", "2/3", 0.7288], ["Os", "1b", 0, 0, 0.5], ["O", "3e", 0.5, 0, 0], ["O", "6i", 0.157, 0.843, 0.3404]], "relaxed_in": "r²SCAN", "starting_structure": "a calculated one from the Alexandria database"}, "values": {"filled_shells": {"Ac 6d": {"electrons_per_atom": 1.0, "centre_eV": -3.05, "lower_mark_eV": -6.0, "upper_mark_eV": -1.4}, "Ac 5f": {"electrons_per_atom": 0.4, "centre_eV": -2.63, "lower_mark_eV": -5.7, "upper_mark_eV": -1.0}, "Os 5d": {"electrons_per_atom": 4.8, "centre_eV": -6.33, "lower_mark_eV": -7.1, "upper_mark_eV": -1.4}, "O 2p": {"electrons_per_atom": 4.8, "centre_eV": -2.96, "lower_mark_eV": -6.2, "upper_mark_eV": -1.0}}, "states_at_the_fermi_level_per_eV_per_atom": 0.29, "mean_states_per_eV_per_atom_in_ranges_from_the_fermi_level": {"−1.5 to 0 eV": 0.43, "−0.3 to 0 eV": 0.28, "0 to 0.3 eV": 0.39, "0 to 1.5 eV": 0.22}, "shares_at_the_fermi_level_percent": {"O 2p": 51, "Os 5d": 41, "Ac 6d": 4, "Ac 5f": 1, "the rest": 3}, "states_at_the_fermi_level_per_eV_per_atom_of_its_element": {"Ac 6d": 0.06, "Ac 5f": 0.019, "Os 5d": 1.75, "O 2p": 0.24}}, "ground_state": {"method": "r²SCAN", "program": "our DFT code", "energy_above_hull_meV_per_atom": 47, "magnetic_order": "ferromagnetic"}, "notes_on_the_results": {"notes": ["Within 1.5 eV of the Fermi level the density of states, per eV and atom and averaged over about 0.1 eV, is highest (0.97) at the lower end of that range. Within 1.5 eV of the Fermi level it is lowest (0.000) at the upper end of that range.", "The remaining notes are on the crystal's structure and ground state.", "The Os ions lie on a symmetry axis and, by a rough count from the net moment, may have their d level partly filled. Uniform strains that split it led to no clearly lower state, but no run started from a Jahn–Teller distortion that alternates from ion to ion. So r²SCAN could have missed a gap that needs such a distortion, or an order of the orbitals or charges."]}, "run_times": {"this_property": ["Our DFT code, r²SCAN single point with density of states (15 atoms, 245 k-points, 1,960-point k-mesh for the density of states, spin-polarised): 74 s on 16 vCPUs (Intel Xeon)."]}}